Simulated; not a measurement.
{"formula": "Zn3Ta2O8", "space_group": "C2/c", "property": "a calculation that gave no result", "of": {"calculation": "a search for hops in a learned potential", "settings": {"ion": "Zn", "by": "interstitial"}}, "method": {"name": "a search for hops in a learned potential, for the crystal as relaxed in r²SCAN", "program": "UPET 0.3.1, and the DFT code"}, "notes": ["The remaining notes are on the crystal's structure and ground state.", "In a wide-gap oxide of Ti, V, Nb, Ta, Mo or W, the gap in r²SCAN is typically 0 to 15% below the measured edge of absorption, by our tests."], "structure": {"cell": {"a": 8.866, "b": 8.41, "c": 9.504, "beta": 116.1}, "sites": [["Zn", "4e", 0, 0.2378, 0.25], ["Zn", "8f", 0.1579, 0.4778, 0.9954], ["Ta", "8f", 0.0813, 0.1424, 0.6272], ["O", "8f", 0.04, 0.1014, 0.1045], ["O", "8f", 0.0548, 0.3639, 0.5905], ["O", "8f", 0.15, 0.1345, 0.8552], ["O", "8f", 0.1968, 0.3767, 0.3547]], "relaxed_in": "r²SCAN", "starting_structure": "a calculated one from the Materials Project"}, "ground_state": {"method": "r²SCAN", "program": "dft", "energy_above_hull_meV_per_atom": 0, "magnetic_order": "none"}, "notes_on_the_results": {"notes": ["No barrier is given for interstitial Zn in all three directions, since the search in the learned potential failed to reach the saddle of a hop that may decide the barrier, and a second search, in PET-OMat, gave no sound path either. So DFT had no sound path to calculate. The search ran in the learned potential PET-MAD, in a supercell of 78 atoms that repeats every 8.9 Å, with the crystal's lattice held. The interstitial and its saddles were then relaxed again in a cell of 312 atoms (17.1 Å), whose energies are given. The potential has no notion of charge. The interstitial can rest in several forms. The lowest turned up only along one of the paths, and is spread out, with 3 Zn atoms off their sites in place of 2, whose sites span 2.86 Å. Form A, which is as low, is a pair of Zn atoms 5.32 Å apart that share one Zn2 site. Form B, which is 0.21 eV higher, is at (0.31, 0.12, 0.18), with 4 O at 1.97 to 2.02 Å, 2 more O at 2.43 to 2.78 Å and 3 Ta at 2.84 to 3.27 Å. Form C, which is 0.22 eV higher, is a pair of Zn atoms 2.64 Å apart that share one Zn2 site. Form D, which is 0.24 eV higher, is a pair of Zn atoms 2.68 Å apart that share one Zn2 site. Form E, which is 0.38 eV higher, is a pair of Zn atoms 3.01 Å apart that share one Zn2 site. Form F is 0.34 eV higher. Energies are counted from the interstitial's lowest form. The interstitial's lowest hops are one from form B to form D, of 1.03 Å, with its saddle at 0.25 eV; one from form A to form B, of 1.26 Å, at 0.28 eV; one from form B to form C, of 1.16 Å, at 0.29 eV; one from form D to form E, of 0.92 Å, at 0.38 eV; one from form C to form E, in which 3 atoms move together, by 1.86, 1.34 and 1.16 Å, at 0.50 eV. Of 80 candidate hops, 57 were followed to a saddle, and 26 of those proved to be several hops in a row. As the potential relaxes them, without DFT, the hops that it followed to a saddle cross the crystal in all three directions at 1.24 eV, which is at best an upper limit. That figure doesn't count as a value. Halfway along, and roughly relaxed by the potential in the smaller cell, 2 hops whose saddles weren't reached lie at 0.56 eV and 1.42 eV. The search broke down there, so that is no result. One of their bands had its highest image at 5.31 eV when given up, which is no result either. The search was then repeated with PET-OMat as the potential. As the potential relaxes them, without DFT, the hops that it followed to a saddle cross the crystal in all three directions at 1.10 eV, which is at best an upper limit. That figure doesn't count as a value. Halfway along, and roughly relaxed by the potential in the smaller cell, one hop whose saddle wasn't reached lies at 0.93 eV. The search broke down there, so that is no result. Its band had its highest image at 16.00 eV when given up, which is no result either. Every barrier, place, length and energy here, but the perfect crystal's, comes from structures that the learned potential relaxed and DFT didn't. Fixed settings of the search for hops, unless a run says otherwise: BFGS relaxes the defect's forms to 0.015 eV/Å or for 150 steps, whichever comes first. Each hop is first relaxed halfway along, in up to 5 of the roomiest ways past the atoms in between. Only hops that may bear on a barrier, and a few more, get a band, by one of those ways. Another way gets one only if its middle lies below that band's top, so a lower way can be missed. A band starts with 5 to 9 images between its ends, and has springs of 1 eV/Å² and the improved tangent. FIRE moves it to 0.3 eV/Å or for 25 steps, and then, with its top image climbing and looser limits for the others, to 0.04 eV/Å or for 80 steps. A band that passes a resting place is split there. A top image that hasn't settled is then moved on its own, by BFGS. A hop is given up if its ends relax to other places, if over 0.12 eV/Å is left on its top image, or if an atom jumps over 2.2 Å between images. In a larger cell BFGS relaxes each form and saddle to 0.01 eV/Å or for 110 steps, with a saddle kept from moving along its band. Any band still running 120 minutes into the search is stopped, and so is any relaxation at 180 minutes. In the supercell the potential has 0.44 eV for the saddle that limits its own easiest path, and on the same structures, with no atom moved, a second potential, PET-OMat, has 0.36 eV."]}, "run_times": {"this_calculation": ["The learned potential PET-MAD, relaxations and nudged elastic bands for an interstitial's hops, then single points of the smaller cell in PET-OMat (79 atoms, at least 57 paths, minima and saddles relaxed again with 313 atoms): 2.2 h on 16 vCPUs (AMD EPYC).", "The learned potential PET-OMat, relaxations and nudged elastic bands for an interstitial's hops, then single points of the smaller cell in PET-MAD (79 atoms, at least 56 paths, minima and saddles relaxed again with 313 atoms): 2.1 h on 16 vCPUs (AMD EPYC).", "Together these used 69 vCPU-hours."]}}